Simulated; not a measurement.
{"material": "amorphous SiO₂/largely crystalline HfO₂ with an oxide layer of 50% Ba and 50% La, at 3.6×10¹⁴ cations/cm²", "family": "thinner and thicker dipole layers between amorphous silica and largely crystalline hafnia", "design": {"dopant": "La", "codopant": "Ba", "share": 50, "cations": 4}, "added_cations_1e14_per_cm2": {"Ba": 1.81, "La": 1.81}, "method": "Learned potentials made this structure. NEP89 quenched the two films, and PET-MAD relaxed them, and then, with every mass set to 25 u, melted the middle of the stack at 5000 K, held it at 3200 K for 4.5 ps, cooled it to 1400 K in 9 ps and then to 100 K, and relaxed it. r²SCAN at 500 eV (PAW, Γ point, dipole correction) then relaxed it for up to 12 steps, towards 0.12 eV/Å. Atoms tagged 0 stayed where the potentials put them, and those tagged 2 moved as one body. The undoped stacks' and crystalline oxides' values were calculated beforehand in the DFT code, with the same PAW files. A threshold shift is the vacuum step of a blank, which is the same stack with a layer of HfO₂, less this stack's. The blank's layer has as many cations as this one. What HSE06 adds to the blank is taken from a blank with eight. No cell was tested for whether bonds still join the silica to the hafnia.", "check_against_measurements": "At this dose the method failed its check. With La, Al and Y, mean shifts from the blank were 0.165 V off, where predicting no shift gives 0.166, though the three came out in the measured order. From the stack with no layer, which wasn't the check's zero, they were 0.05 V off. The measured values were interpolated or scaled from other doses, and the other elements and quantities are unchecked at this one. No measured shift was compared for Ba. Measured with La alone, in other stacks: −55 mV for each 10¹⁴/cm² (Suarez-Segovia et al., IEEE Electron Device Letters), and −0.35 V from a cap of unknown dose (Sato et al., VLSI Symposium 2008).", "limits": "There is no silicon channel, gate metal or fixed charge, and the layer was put at the interface by hand. The potentials have no explicit long-range electrostatics. PET-MAD's energies favour large dipoles more than r²SCAN's do, so it probably exaggerates differences between layers. The slab's free faces can set its gap. The melt's height is fixed by an assumed volume for each oxide, which the added thickness mostly repeats.", "note": "This is one small glass. Its step scatters from glass to glass by 0.6 to 1.2 V, depending on the layer, so only the mean of many is a prediction. A state's shares are as the DFT code divides it among the atoms, and another division would give other shares.", "zero_of_the_shifts": "The blank only adds HfO₂ to HfO₂, which should shift nothing, yet its vacuum step lies 0.21 ± 0.05 V from that of the stack with no layer, for an unknown cause. So the zero of these shifts is unsure by about that much, and those from the blank were mostly more negative than the measured ones.", "threshold_shift_of_all_cells_V": {"mean": -0.642, "standard_error": 0.069, "cells": 128, "mean_from_the_stack_with_no_layer": -0.429}, "r2SCAN": {"vacuum_step_hafnia_less_silica_eV": -1.343, "slab_gap_eV": 3.88, "highest_filled_state_shares": {"O": 0.94, "Si": 0.04, "Hf": 0.0, "La": 0.0, "Ba": 0.02}, "lowest_empty_state_shares": {"O": 0.43, "Si": 0.0, "Hf": 0.57, "La": 0.0, "Ba": 0.0}, "threshold_shift_V": -0.737, "largest_force_left_eV_per_angstrom": 0.076, "dopants": {"Ba": {"effective_coordination_number": 5.94, "oxygen_bond_angstrom": 2.773, "share_of_its_oxygens_on_Si": 0.58, "share_of_its_oxygens_on_Hf": 0.58}, "La": {"effective_coordination_number": 4.46, "oxygen_bond_angstrom": 2.375, "share_of_its_oxygens_on_Si": 0.4, "share_of_its_oxygens_on_Hf": 0.8}}, "Si_O_Si_bridges": 44, "oxygens_on_one_Si": 8, "O_O_bonds": 0}, "structure_from_the_learned_potentials": {"cell_angstrom": [10.5, 10.5, 28.0], "elements": "O O O O O Si O Si O O O O Si O Si O Si O Si O O O O Si O Si Si Si O Si O O O Si O Si Si O Si Si O O Si O O Si O Si O O O O O O O Si Si O O O O Si O O O O O O Si O O Si O Hf O O O O Hf Hf O O Hf O O Hf O O Hf O Hf O O O O O Hf O Hf O O O O O O O Hf O O O Hf Hf Hf O O Hf O Hf Hf O O O Hf Hf Hf O O O O O O Hf Hf Hf O O Hf O O O O O O Hf O La O La O Ba Ba O O", "tags": "000101110101011001100000000101101110000000101101110011000101111110111101122221211211221121212222121122221221211221121212221111222112111211111212111111111", "positions_angstrom": [[1.98, 3.914, 7.941], [7.871, 2.614, 8.058], [5.545, 5.747, 6.563], [4.939, 7.666, 10.256], [4.013, 0.08, 5.982], [2.7, 2.043, 11.317], [3.266, 3.047, 10.207], [0.5, 5.834, 11.518], [9.98, 6.447, 5.181], [4.869, 2.642, 13.883], [4.756, 4.007, 8.33], [6.508, 1.224, 12.533], [0.583, 4.335, 8.67], [6.888, 9.384, 10.231], [2.948, 9.793, 14.3], [0.914, 9.46, 8.92], [7.845, 2.907, 6.444], [2.169, 2.833, 12.587], [2.058, 10.441, 9.52], [8.814, 4.104, 5.922], [8.344, 1.584, 5.608], [6.611, 7.559, 8.24], [1.002, 4.284, 5.527], [5.262, 9.753, 6.599], [1.362, 9.98, 6.406], [8.335, 0.04, 6.13], [10.143, 5.045, 6.021], [0.253, 0.156, 13.603], [5.351, 8.254, 5.975], [5.27, 6.484, 11.308], [9.689, 9.919, 14.557], [2.798, 0.661, 8.234], [9.37, 5.858, 11.783], [7.019, 2.382, 11.459], [3.93, 1.095, 11.832], [9.176, 7.733, 5.819], [5.084, 4.227, 6.761], [10.095, 8.07, 7.116], [2.203, 3.553, 6.353], [0.196, 9.522, 7.471], [6.27, 3.27, 6.193], [4.989, 9.603, 8.186], [4.893, 1.256, 13.122], [9.394, 0.018, 7.386], [8.326, 1.928, 10.586], [4.668, 3.73, 9.886], [2.123, 1.965, 6.048], [1.724, 8.76, 11.822], [10.184, 1.653, 13.351], [7.494, 3.791, 12.215], [6.756, 10.362, 6.47], [8.835, 9.25, 5.202], [1.078, 7.339, 11.409], [0.424, 9.702, 12.258], [10.26, 2.956, 8.843], [2.582, 0.539, 6.635], [6.294, 7.138, 6.692], [2.636, 9.377, 10.628], [7.734, 7.048, 6.011], [2.655, 8.67, 13.152], [8.327, 4.44, 9.859], [8.018, 5.086, 11.311], [6.938, 6.286, 11.312], [1.095, 5.15, 12.848], [1.764, 0.395, 14.182], [10.331, 5.324, 7.624], [1.608, 1.162, 10.506], [0.792, 5.05, 10.121], [8.724, 2.929, 9.351], [5.852, 2.751, 10.417], [3.7, 4.014, 5.944], [5.885, 8.642, 9.266], [2.149, 9.926, 18.437], [1.885, 7.519, 21.292], [5.382, 0.836, 22.819], [0.134, 1.149, 20.993], [5.381, 3.643, 22.757], [6.795, 2.235, 17.119], [8.885, 2.269, 21.286], [1.722, 8.264, 17.332], [1.819, 3.685, 15.354], [1.882, 0.836, 22.814], [5.237, 3.404, 17.336], [2.875, 9.126, 15.756], [5.386, 8.896, 22.765], [5.386, 7.52, 21.296], [5.202, 10.229, 18.157], [8.98, 6.471, 19.227], [3.635, 10.184, 22.391], [1.84, 7.194, 19.192], [0.136, 10.186, 22.389], [4.681, 5.072, 10.761], [3.634, 1.15, 20.999], [8.885, 6.083, 22.816], [5.38, 6.082, 22.819], [7.138, 8.928, 20.814], [8.676, 8.746, 16.039], [0.134, 6.402, 20.997], [7.039, 0.874, 18.557], [3.496, 7.14, 17.177], [1.883, 6.082, 22.812], [3.634, 6.403, 20.996], [1.881, 3.643, 22.752], [7.134, 6.404, 21.004], [1.746, 1.882, 19.137], [3.628, 3.672, 20.802], [0.132, 4.932, 22.381], [3.547, 2.196, 17.28], [0.134, 8.923, 20.811], [4.729, 4.613, 15.915], [7.083, 6.203, 18.602], [3.63, 4.933, 22.383], [5.383, 2.268, 21.29], [5.317, 2.046, 19.221], [7.337, 7.656, 17.277], [7.136, 10.186, 22.395], [10.326, 4.176, 17.656], [1.883, 2.268, 21.283], [0.154, 0.47, 18.52], [1.888, 8.894, 22.76], [8.883, 3.644, 22.755], [0.129, 3.674, 20.798], [1.575, 3.09, 17.301], [0.642, 3.414, 13.817], [0.355, 5.663, 18.9], [10.393, 9.274, 17.358], [7.132, 3.677, 20.804], [7.134, 1.154, 21.005], [8.886, 8.895, 22.768], [2.24, 4.674, 18.499], [5.35, 4.862, 18.672], [7.132, 4.933, 22.388], [3.631, 0.808, 18.792], [3.725, 6.086, 18.799], [5.379, 7.311, 19.192], [8.889, 0.837, 22.816], [9.3, 5.372, 16.172], [0.334, 1.556, 16.939], [9.471, 3.99, 14.781], [7.884, 10.317, 17.17], [8.922, 1.374, 19.19], [3.643, 8.926, 20.809], [7.61, 4.977, 17.103], [8.886, 7.522, 21.297], [4.451, 10.48, 14.1], [5.393, 8.673, 16.478], [0.395, 6.619, 17.109], [3.841, 4.702, 13.938], [7.058, 9.135, 14.914], [8.058, 1.648, 15.06], [7.912, 8.724, 12.369], [9.06, 7.005, 15.124], [4.815, 6.573, 12.832]]}, "structure_after_r2SCAN": {"cell_angstrom": [10.5, 10.5, 28.0], "elements": "O O O O O Si O Si O O O O Si O Si O Si O Si O O O O Si O Si Si Si O Si O O O Si O Si Si O Si Si O O Si O O Si O Si O O O O O O O Si Si O O O O Si O O O O O O Si O O Si O Hf O O O O Hf Hf O O Hf O O Hf O O Hf O Hf O O O O O Hf O Hf O O O O O O O Hf O O O Hf Hf Hf O O Hf O Hf Hf O O O Hf Hf Hf O O O O O O Hf Hf Hf O O Hf O O O O O O Hf O La O La O Ba Ba O O", "tags": "000101110101011001100000000101101110000000101101110011000101111110111101122221211211221121212222121122221221211221121212221111222112111211111212111111111", "positions_angstrom": [[1.98, 3.914, 7.941], [7.871, 2.614, 8.058], [5.545, 5.747, 6.563], [4.897, 7.638, 10.169], [4.013, 0.08, 5.982], [2.744, 2.074, 11.291], [3.276, 3.054, 10.148], [0.516, 5.888, 11.466], [9.98, 6.447, 5.181], [5.005, 2.647, 13.822], [4.756, 4.007, 8.33], [6.586, 1.225, 12.443], [0.583, 4.335, 8.67], [6.854, 9.369, 10.254], [3.035, 9.878, 14.14], [0.914, 9.46, 8.92], [7.845, 2.907, 6.444], [2.28, 2.927, 12.547], [2.057, 10.458, 9.514], [8.814, 4.104, 5.922], [8.344, 1.584, 5.608], [6.611, 7.559, 8.24], [1.002, 4.284, 5.527], [5.262, 9.753, 6.599], [1.362, 9.98, 6.406], [8.335, 0.04, 6.13], [10.143, 5.045, 6.021], [0.362, 0.302, 13.446], [5.351, 8.254, 5.975], [5.298, 6.52, 11.254], [9.852, 10.117, 14.479], [2.798, 0.661, 8.234], [9.388, 5.896, 11.739], [7.061, 2.413, 11.411], [3.994, 1.137, 11.765], [9.176, 7.733, 5.819], [5.084, 4.227, 6.761], [10.095, 8.07, 7.116], [2.203, 3.553, 6.353], [0.196, 9.522, 7.471], [6.27, 3.27, 6.193], [4.989, 9.603, 8.186], [4.991, 1.281, 13.029], [9.394, 0.018, 7.386], [8.366, 1.945, 10.561], [4.675, 3.75, 9.885], [2.123, 1.965, 6.048], [1.745, 8.79, 11.756], [10.3, 1.799, 13.192], [7.536, 3.821, 12.176], [6.756, 10.362, 6.47], [8.835, 9.25, 5.202], [1.074, 7.391, 11.322], [0.46, 9.759, 12.161], [10.26, 2.956, 8.843], [2.582, 0.539, 6.635], [6.294, 7.138, 6.692], [2.686, 9.394, 10.58], [7.734, 7.048, 6.011], [2.677, 8.693, 13.084], [8.347, 4.463, 9.815], [8.045, 5.116, 11.262], [6.957, 6.301, 11.223], [1.149, 5.235, 12.784], [1.903, 0.521, 13.949], [10.331, 5.324, 7.624], [1.632, 1.177, 10.517], [0.807, 5.062, 10.102], [8.733, 2.945, 9.333], [5.882, 2.794, 10.395], [3.7, 4.014, 5.944], [5.876, 8.642, 9.257], [2.379, 10.301, 18.277], [2.124, 7.966, 21.14], [5.622, 1.283, 22.668], [0.374, 1.597, 20.841], [5.621, 4.09, 22.606], [7.053, 2.563, 16.946], [9.125, 2.716, 21.135], [1.898, 8.592, 17.226], [2.006, 3.947, 15.23], [2.122, 1.284, 22.663], [5.512, 3.751, 17.203], [2.965, 9.34, 15.633], [5.626, 9.343, 22.614], [5.625, 7.967, 21.144], [5.416, 10.616, 18.01], [9.202, 6.846, 19.093], [3.875, 10.632, 22.239], [2.052, 7.563, 19.065], [0.376, 10.634, 22.237], [4.682, 5.071, 10.807], [3.874, 1.598, 20.848], [9.124, 6.531, 22.665], [5.619, 6.53, 22.667], [7.378, 9.375, 20.662], [8.868, 8.998, 15.969], [0.374, 6.85, 20.846], [7.281, 1.234, 18.4], [3.711, 7.462, 17.076], [2.122, 6.53, 22.661], [3.874, 6.85, 20.845], [2.12, 4.09, 22.6], [7.373, 6.851, 20.852], [1.983, 2.265, 19.007], [3.867, 4.12, 20.65], [0.371, 5.379, 22.23], [3.792, 2.568, 17.158], [0.374, 9.37, 20.659], [4.987, 4.851, 15.717], [7.292, 6.551, 18.506], [3.87, 5.38, 22.232], [5.623, 2.716, 21.138], [5.568, 2.432, 19.076], [7.502, 7.969, 17.168], [7.375, 10.633, 22.244], [10.552, 4.51, 17.545], [2.123, 2.715, 21.132], [0.395, 0.827, 18.375], [2.127, 9.341, 22.609], [9.122, 4.092, 22.604], [0.369, 4.121, 20.647], [1.819, 3.441, 17.192], [0.755, 3.533, 13.775], [0.566, 6.024, 18.765], [10.577, 9.6, 17.287], [7.372, 4.124, 20.652], [7.374, 1.601, 20.854], [9.126, 9.342, 22.617], [2.459, 5.046, 18.364], [5.559, 5.23, 18.52], [7.372, 5.381, 22.236], [3.862, 1.184, 18.664], [3.944, 6.44, 18.701], [5.6, 7.686, 19.059], [9.129, 1.284, 22.665], [9.48, 5.599, 16.049], [0.605, 1.886, 16.789], [9.593, 4.157, 14.705], [8.071, 10.617, 17.04], [9.163, 1.741, 19.037], [3.882, 9.374, 20.658], [7.81, 5.29, 17.024], [9.125, 7.97, 21.145], [4.568, 10.478, 13.964], [5.55, 9.0, 16.368], [0.586, 6.954, 16.966], [3.976, 4.762, 13.79], [7.249, 9.393, 14.82], [8.108, 1.809, 14.835], [8.033, 8.726, 12.354], [9.19, 7.242, 15.016], [4.893, 6.689, 12.779]]}, "run_times": ["melt and quench of 2 cells with the learned potential PET-MAD, 64 runs (153 atoms): 1,863 to 4,908 s each on 4 vCPUs (AMD EPYC, Intel Xeon).", "r²SCAN relaxation, 128 runs (153 atoms): 119 to 816 s each on 16 vCPUs (AMD EPYC, Intel Xeon).", "HSE06 single point, 4 runs (153 atoms): 329 to 444 s each on 16 vCPUs (AMD EPYC)."]}